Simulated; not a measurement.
{"formula": "InP", "space_group": "F-43m", "property": "band gap", "method": {"name": "HSE06, without phonons or spin–orbit coupling, but for the values that name the coupling", "program": "dft", "known_error": "In our tests on 150 semiconductors to which it gave 1 to 4 eV, HSE06 missed the measured gap by 0.3 eV on average, and was up to about 1 eV too narrow in ionic ones."}, "structure": {"cell": {"a": 5.886}, "sites": [["In", "4a", 0, 0, 0], ["P", "4c", 0.25, 0.25, 0.25]], "relaxed_in": "r²SCAN+rVV10", "starting_structure": "a measured one from the Crystallography Open Database"}, "values": {"band_gap_eV": 1.42, "gap_type": "direct", "valence_top_at": "Γ", "conduction_bottom_at": "Γ", "least_direct_gap_eV": 1.42, "band_gap_with_spin_orbit_eV": 1.39}, "measured": ["The measured band gap is 1.42 eV, at 1.3 K, by photoluminescence, on an epitaxial film, taken here to be of the form with space group F-43m (Pavesi et al., Physical Review B, 1991).", "A measured gap includes the effects of vibrations and of spin–orbit coupling, which usually narrow it, and an optical one is lower again by the exciton's binding. Where the gap is indirect, a value that isn't said to be direct or indirect may be the lowest direct gap.", "Measured: band gap 1.35 eV (sphalerite, at Γ).", "Measured: band gap 1.35 eV (300 K).", "Measured: band gap 1.35 eV (cubic (-43m)).", "Measured: band gap 1.29 eV (zincblende, 300 K)."], "ground_state": {"method": "r²SCAN+rVV10", "program": "dft", "energy_above_hull_meV_per_atom": 0, "band_gap_eV": 1.06, "magnetic_order": "none"}, "notes_on_the_results": {"notes": ["The gap with spin–orbit coupling is HSE06's, less the 0.03 eV that the coupling takes from the gap in r²SCAN on this structure."]}, "run_times": {"this_property": ["HSE06 single point with band energies (2 atoms, 7×7×7 k-mesh, bands at 2 k-points): 27 s on 16 vCPUs (Intel Xeon).", "r²SCAN single point, 2 runs (2 atoms): 1 s (6×6×6 k-mesh) and 2 s (9×9×9 k-mesh) on 4 vCPUs (Intel Xeon).", "r²SCAN single point with band energies, 2 runs (2 atoms, 6×6×6 k-mesh): 2 s (bands at 45 k-points) and 3 s (bands at 8 k-points) on 4 vCPUs (Intel Xeon).", "r²SCAN+SOC single point with band energies (2 atoms, 6×6×6 k-mesh, with a search for the band edges): 14 s on 4 vCPUs (Intel Xeon).", "Together these used 8.7 vCPU-minutes.", "Of these, the runs added for a study of the band edges with spin–orbit coupling used 88 vCPU-seconds."]}}